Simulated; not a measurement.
{"series": "Core levels after adsorption of Cl on metals with adsorbed O", "what_changes": "the metal, with its usual cover of O", "about": "These values are gathered from the members' own records, and the series may have further members that aren't given here. A pair of members is compared in the methods that have both. The methods disagree on it if two put it in opposite orders, each by more than any stated margin, and it's otherwise too close to tell if one is within that margin. Signs are counted likewise. A percentage is null where the mean size is within the margin. Agreement between methods doesn't show that they're right.", "quantities": [{"quantity": "Cl 2p3/2 binding energy from the Fermi level, in eV", "methods_and_checks": ["Plane-wave PAW DFT in VASP 6.6.1, as the difference of total energies with and without a core hole, corrected on a surface for the hole's periodic images. Each functional takes the same structure, which r²SCAN+rVV10 in our DFT code relaxed, mostly from a learned potential's proposal. Each element's binding energies are tied to one measured line, so the functionals' agreement on their size shows little, and it's their changes between members that test them. The runs have a frozen core, and on our test molecules r²SCAN's 2p shifts of Al, Si, P and S were on average 6 to 7% larger than all-electron PySCF's, by up to 0.6 eV, and some metals' were off by as large a share or more. A small shift whose initial- and final-state parts nearly cancel can be off by a larger one. A member with unlike atoms of an element gives the sort that its note names. Unless the quantity names an element, that atom can be of another element from one member to the next, as the one that binds comes first. Outside metals each face has its own zero, its vacuum level, so a change of binding energy between faces includes that of their potentials, and spectra wouldn't show it as it stands. Members can differ in their site and coverage, and their own records have the known errors."], "members": [{"member": "Mo(110), with half a layer of O in threefold hollows (2×1)", "note": "2p3/2 of Cl, bonded to 3 Mo of the surface", "r²SCAN": 198.89, "RPBE": 198.95, "PBEsol": 199.0}, {"member": "Ru(0001), with a quarter layer of O in hcp hollows (2×2)", "note": "2p3/2 of Cl, bonded to 3 Ru of the surface", "r²SCAN": 198.69, "RPBE": 198.77, "PBEsol": 198.81}, {"member": "Ir(111), with a quarter layer of O in fcc hollows (2×2)", "note": "2p3/2 of Cl, bonded to Ir of the surface", "r²SCAN": 196.82, "RPBE": 196.98, "PBEsol": 197.01}], "agreement": {"margin": 0.1, "all methods": {"on_each_member's_sign": {"agree": 3, "disagree": 0}, "on_each_pair's_order": {"agree": 3, "disagree": 0}}, "RPBE against r²SCAN": {"on_each_member's_sign": {"agree": 3, "disagree": 0}, "on_each_pair's_order": {"agree": 3, "disagree": 0}, "mean_difference": 0.1, "mean_absolute_difference_as_percent_of_the_mean_size": 0.1, "mean_absolute_difference_in_changes_between_members_as_percent_of_their_mean_size": 4.8}, "PBEsol against r²SCAN": {"on_each_member's_sign": {"agree": 3, "disagree": 0}, "on_each_pair's_order": {"agree": 3, "disagree": 0}, "mean_difference": 0.14, "mean_absolute_difference_as_percent_of_the_mean_size": 0.1, "mean_absolute_difference_in_changes_between_members_as_percent_of_their_mean_size": 3.9}}}, {"quantity": "shift from the substrate's own line, of a surface atom that the species has changed, in eV", "methods_and_checks": ["Plane-wave PAW DFT in VASP 6.6.1, as the difference of total energies with and without a core hole, corrected on a surface for the hole's periodic images. Each functional takes the same structure, which r²SCAN+rVV10 in our DFT code relaxed, mostly from a learned potential's proposal. Each element's binding energies are tied to one measured line, so the functionals' agreement on their size shows little, and it's their changes between members that test them. The runs have a frozen core, and on our test molecules r²SCAN's 2p shifts of Al, Si, P and S were on average 6 to 7% larger than all-electron PySCF's, by up to 0.6 eV, and some metals' were off by as large a share or more. A small shift whose initial- and final-state parts nearly cancel can be off by a larger one. A member with unlike atoms of an element gives the sort that its note names. Unless the quantity names an element, that atom can be of another element from one member to the next, as the one that binds comes first. Outside metals each face has its own zero, its vacuum level, so a change of binding energy between faces includes that of their potentials, and spectra wouldn't show it as it stands. Members can differ in their site and coverage, and their own records have the known errors."], "members": [{"member": "Mo(110), with half a layer of O in threefold hollows (2×1)", "note": "3d5/2 of surface Mo bonded to O and 10 Mo, and to Cl of the species", "r²SCAN": 0.19, "RPBE": 0.15, "PBEsol": 0.15}, {"member": "Ru(0001), with a quarter layer of O in hcp hollows (2×2)", "note": "3d5/2 of surface Ru bonded to O and 9 Ru, and to Cl of the species", "r²SCAN": 0.22, "RPBE": 0.2, "PBEsol": 0.21}, {"member": "Ir(111), with a quarter layer of O in fcc hollows (2×2)", "note": "4f7/2 of surface Ir bonded to 9 Ir, and to Cl of the species", "r²SCAN": -0.24, "RPBE": -0.22, "PBEsol": -0.21}], "agreement": {"margin": 0.1, "all methods": {"on_each_member's_sign": {"agree": 3, "disagree": 0}, "on_each_pair's_order": {"agree": 2, "disagree": 0, "too_close_to_tell": 1}}, "RPBE against r²SCAN": {"on_each_member's_sign": {"agree": 3, "disagree": 0}, "on_each_pair's_order": {"agree": 2, "disagree": 0, "too_close_to_tell": 1}, "mean_difference": -0.0133, "mean_absolute_difference_as_percent_of_the_mean_size": 12.3, "mean_absolute_difference_in_changes_between_members_as_percent_of_their_mean_size": 13.0}, "PBEsol against r²SCAN": {"on_each_member's_sign": {"agree": 3, "disagree": 0}, "on_each_pair's_order": {"agree": 2, "disagree": 0, "too_close_to_tell": 1}, "mean_difference": -0.00667, "mean_absolute_difference_as_percent_of_the_mean_size": 12.3, "mean_absolute_difference_in_changes_between_members_as_percent_of_their_mean_size": 15.2}}}]}